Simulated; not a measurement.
{"formula": "BaHfN2", "space_group": "P4/nmm", "property": "point defect", "of": {"defect": "Hf on Ba's site"}, "method": {"name": "HSE06 supercell at one k-point, with the atoms held where r²SCAN left them after a search in PBEsol, and corrected for its size", "program": "VASP 6.6.1, with our DFT code for the band gap and the permittivities, and pydefect 0.10.1 for the correction", "known_error": "This sort of defect wasn't checked systematically, but donors' levels deeper than 0.1 eV were 0.3 eV from measured ones on average, and anion vacancies' 0.5 eV."}, "notes": ["Charges from +2 to 0 were calculated, in a supercell of 64 atoms whose images lie 11.7 Å apart. There, at one mean-value k-point, away from Γ, VASP relaxed nine defect structures with PBEsol, and then, with r²SCAN, the best at each charge that the defect held. A relaxation stops, often at its first step in the second functional, once it is predicted to gain under 4 meV more in the first or 8 meV in the second, and that gain is counted. One that runs out of steps may have up to 50 meV left. The size correction (after Kumagai and Oba) uses a static permittivity of 20 to 31 by axis.", "Where Hf has a partly filled d or f shell, its levels are less sure, since its structures and spins are r²SCAN's, and a hybrid too can misplace such a shell.", "The remaining notes are on the crystal's structure and ground state.", "The gap in r²SCAN is typically 20 to 30% too narrow, by our tests."], "caution": "Some of these results are doubtful; see the notes after them.", "values": {"host_band_gap_eV": 2.29, "stable_charges": [2, 1, 0], "further_charges_may_be_stable": true, "transition_levels": [{"charges": "+2/+1", "above_valence_band_eV": 1.93, "below_conduction_band_eV": 0.36}, {"charges": "+1/0", "above_valence_band_eV": null, "below_conduction_band_eV": null}]}, "structure": {"origin_choice": 2, "cell": {"a": 4.132, "c": 8.394}, "sites": [["Ba", "2c", 0.25, 0.25, 0.3486], ["Hf", "2c", 0.25, 0.25, 0.9145], ["N", "2a", 0.75, 0.25, 0], ["N", "2c", 0.25, 0.25, 0.679]], "relaxed_in": "r²SCAN", "starting_structure": "a calculated one from the Materials Project"}, "ground_state": {"method": "r²SCAN", "program": "our DFT code", "energy_above_hull_meV_per_atom": 0, "magnetic_order": "none"}, "notes_on_the_results": {"notes": ["VASP then ran HSE06 on four of the defect's structures and on the perfect cell, with the atoms held. Those are the states that were stable in r²SCAN or might become so, and the hybrid hasn't tested any other charge. The valence-band top is the perfect cell's highest level, moved by r²SCAN's step from its k-point to the true top, and the gap of 2.3 eV is HSE06's by our DFT code. These values leave out spin–orbit coupling, which narrows the ground state's gap by 0.07 eV.", "As the Fermi level rises through the gap, the defect's charge goes from +2 to +1, then 0. (+2/+1) lies 1.93 eV above the valence-band top and 0.36 eV below the conduction-band bottom. (+1/0) isn't settled: at a charge of 0, a further electron may well be held like the one before it, but this method can't show by how much. It isn't known whether the defect can turn negative.", "Counting from the valence-band top, the study from r²SCAN's energies, in the same gap, has (+2/+1) at 2.00 eV; (+1/0) not settled.", "At a charge of +2, it has 5 N at 2.14 to 2.41 Å, where Ba had 5 N at 2.77 to 2.93 Å, and lies 0.3 Å off the site. At a charge of +1, with one unpaired electron and 65% of the atoms' spin on one Hf, it has 3 N at 2.05 to 2.17 Å, where Ba had 5 N at 2.77 to 2.93 Å (of which 2 N are now 3.69 Å away), and lies 0.8 Å off the site.", "These further numbers aren't settled. By HSE06's own states, at +2, +1 and 0, (+1/0) lies 0.18 eV inside the conduction band.", "Places off the site weren't searched at a charge of +2, and so small an ion may lie lower at one. Only the nearest neighbours are listed, so longer bonds may be left out."]}, "run_times": {"this_property": ["Our DFT code, r²SCAN single point (8 atoms, 64 k-points): 10 s on 4 vCPUs (Intel Xeon Platinum 8488C).", "Our DFT code, HSE06 single point with band energies (8 atoms, 64 k-points, bands at 1 k-point): 25 s on 16 vCPUs (AMD EPYC).", "Our DFT code, r²SCAN single point with band energies (8 atoms, 128 k-points, bands at 4 k-points): 8 s on 4 vCPUs (AMD EPYC).", "Our DFT code, r²SCAN DFPT Γ-point phonons, permittivity and Born charges with their ground state (8 atoms, 100 k-points, further k-points of its own for the field's response): 25 s on 16 vCPUs (AMD EPYC).", "pydefect, finite-size charge corrections, 9 runs: 2 to 3 s each on 4 vCPUs, summing to 20 s.", "Its runs, timed or not, include those on the perfect crystal, and the semilocal search for the defect's structures."]}}